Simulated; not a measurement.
{"formula": "Li(NH3)B3H8", "space_group": "Cc", "property": "lattice thermal conductivity", "of": {"temperature_K": 300}, "method": {"name": "the phonons' Boltzmann equation with three-phonon, four-phonon and isotope scattering, and wave-like tunnelling between branches, on forces from r²SCAN+rVV10", "program": "The DFT code, phono3py 4.13 and FourPhonon 1.3, with our own scripts for the force constants", "known_error": "In our tests near 300 K, some in PBEsol, crystals that were too anharmonic for this method or had imaginary modes came out at 0.3 to 4 times the measured value."}, "notes": ["An element's sites are numbered in the order in which the structure lists them.", "Wavevectors q are in the reciprocal axes of the conventional cell.", "The remaining notes are on the crystal's structure and ground state.", "The gap in r²SCAN+rVV10 is typically 20 to 30% too narrow, by our tests."], "caution": "Some of these results are doubtful; see the notes after them.", "values": {"conductivity_W_per_m_K": null}, "structure": {"cell": {"a": 8.288, "b": 8.709, "c": 7.927, "beta": 109.76}, "sites": [["Li", "4a", 0, 0.1104, 0], ["B", "4a", 0.0521, 0.2383, 0.6235], ["B", "4a", 0.1317, 0.0704, 0.7589], ["B", "4a", 0.4072, 0.4011, 0.1602], ["N", "4a", 0.477, 0.1698, 0.5581], ["H", "4a", 0.065, 0.2408, 0.4767], ["H", "4a", 0.067, 0.3591, 0.6999], ["H", "4a", -0.0022, 0.3496, 0.1901], ["H", "4a", 0.1864, 0.0414, 0.2055], ["H", "4a", 0.1858, 0.0771, 0.9204], ["H", "4a", 0.2177, 0.1772, 0.7226], ["H", "4a", 0.332, 0.5063, 0.5473], ["H", "4a", 0.3339, 0.382, 0.2667], ["H", "4a", 0.3604, 0.1234, 0.4909], ["H", "4a", 0.3703, 0.2771, 0.0727], ["H", "4a", 0.5637, 0.1026, 0.528]], "relaxed_in": "r²SCAN+rVV10", "starting_structure": "a measured one from the Crystallography Open Database"}, "ground_state": {"method": "r²SCAN+rVV10", "program": "dft", "energy_above_hull_meV_per_atom": 78, "magnetic_order": "none"}, "notes_on_the_results": {"notes": ["The conductivity isn't settled, since at 300 K the calculated widths of its phonons are on average 80.5% of their frequencies, counting none as over 100%, and we trust this perturbation theory only up to 8%. Without four-phonon scattering, whose calculated rates are unsure once they are so high, the mean width would be 10.1%. The fitted force constants give no imaginary phonon.", "Much of the heat would pass by tunnelling between modes, which this method overestimates in a crystal of weakly bound layers, chains or molecules. The solution itself came to 6.26 W/(m K), as a mean over directions. That and the figures below may be far off, and count as no values. In our tests, crystals that were too anharmonic mostly came out at 0.4 to 0.9 times their measured conductivities, but CuI at 4 times. The force constants were fitted to the forces in 142 randomly displaced supercells, with Born charges found by perturbation theory with r²SCAN.", "By direction, the solution came to 5.73 W/(m K) along a, 5.22 along b and 8.24 along c, and its principal values are 5.22, 5.32 and 8.24. The lowest lies along b. The lowest isn't settled, since much of it is tunnelling between modes, which this method overestimates across weakly bound layers or chains. The middle principal value, 5.32, may be too high, since 100% of it is tunnelling between modes, which this method overestimates across weakly bound chains or molecules.", "The heat capacity is 1.92 MJ/(m³ K). In displacements as large as classical thermal motion's, the cubic forces are 18% of the harmonic ones. The strongest bonds set that figure, which says little of a loosely held atom. Over all the modes, most of which carry little heat, the phonons' widths are on average 80.5% of their frequencies, and would be 10.1% without four-phonon scattering. Four-phonon collisions make 84% of the scattering of those that carry the heat.", "Half of the heat is carried by phonons below 41 cm⁻¹, and nine tenths below 250, in a spectrum that reaches 3553 and whose widest gap runs from 2579 to 3451. Half is carried by free paths of over 0.27 nm, in modes that hold 0.57% of the heat capacity. Half is carried by phonons that are faster than 2.1 km/s, and half by those that live longer than 0.10 ps. These medians follow whichever modes still carry the heat, so more scattering can raise them.", "By frequency, in steps of 50 cm⁻¹ from zero, the shares of the heat are 64, 15, 4, 1, 6 and 6%, with 4% above 300. By branch, counted from the lowest at each wavevector, the first 6 carry 27, 23, 19, 5, 3 and 1%, and the other 90 together 22%.", "These are the 8 modes with the largest shares of the heat on this mesh of 150 wavevectors, each with its number of equivalent wavevectors, its frequency, speed and lifetime, and their joint share: branch 3 at q = (1/5, 0, −1/5), ×2, 44 cm⁻¹, 4.2 km/s, 0.18 ps, 7.6%; branch 2 at q = (0, 1/3, 1/5), ×4, 35 cm⁻¹, 2.1 km/s, 0.25 ps, 6.3%; branch 2 at q = (0, 0, 1/5), ×2, 22 cm⁻¹, 2.4 km/s, 0.41 ps, 5.5%; branch 1 at q = (1/5, 0, 0), ×2, 14 cm⁻¹, 1.7 km/s, 0.73 ps, 4.8%; branch 1 at q = (2/5, 0, 0), ×2, 28 cm⁻¹, 1.7 km/s, 0.78 ps, 4.1%; branch 3 at q = (1/5, 0, 0), ×2, 38 cm⁻¹, 4.1 km/s, 0.10 ps, 3.9%; branch 1 at q = (0, 0, 1/5), ×2, 18 cm⁻¹, 2.2 km/s, 0.31 ps, 3.4%; branch 1 at q = (0, 1/3, 2/5), ×4, 35 cm⁻¹, 1.3 km/s, 0.45 ps, 3.1%. The modes nearest Γ also stand for the longer waves that the mesh misses, so their shares, and those of the lowest frequencies, depend on the mesh. The four-phonon rates are sampled at random, so the lifetime and share of a mode that is scattered mostly that way can be far off.", "It would be 4% higher without four-phonon scattering, the same with one isotope of each element, and the same by relaxation times. Tunnelling between modes gives 100% of it, or 6.2 W/(m K), which is left out of the shares of the heat above. In grains of 100 nm, whose walls scatter every phonon, it is 6.26 W/(m K), or 100% as much. That includes 6.2 W/(m K) of tunnelling, which was calculated again with the walls' scattering added to the modes' widths. Of the heat in those grains, tunnelling aside, half is carried below 42 cm⁻¹ and nine tenths below 250, and the lowest three branches carry 69%. Tunnelling isn't calculated again for the mean values without four-phonon scattering and with one isotope of each element, but is held at 6.2 W/(m K).", "By the fitted force constants, the lowest optical mode at Γ is 54 cm⁻¹, with 56% of its kinetic energy on B (36% on B1 and 14% on B3), 30% on H and 14% on N; and the lowest mode of the waves that double the cell, at q = (1/2, 1/2, 0), is 33 cm⁻¹, moving the atoms mostly along c, with 51% of its kinetic energy on B (25% on B1 and 14% on B2), 21% on N and 20% on H. Under 40 cm⁻¹ the fit can be off by tens of cm⁻¹, and can hide a weak instability. A mode can be low because its atoms are heavy, so these shares needn't show which atom is held most loosely.", "At 300 K its phonons are strongly damped. Heat then also shifts their frequencies, which is left out, and can change the value by a third or more. The widths and the four-phonon share may be too high, and the conductivity too low, since the crystal has stiff bonds, with phonons up to 3553 cm⁻¹, and where such bonds swing, as in a molecular ion, this method can overstate four-phonon scattering. Hydrogen's zero-point motion is large, and its effect on the force constants is left out. In our test, r²SCAN gave LiH 1.5 times its measured conductivity, and NaH 3 times a pressed pellet's.", "In its harmonic spectrum, by frozen waves, a mode at Γ or on the zone's boundary is too soft, beside the calculation's noise, to be sure of its frequency or that it's real.", "The remaining notes are on the crystal's structure and ground state.", "Its volume ends 11% smaller than in the measured structure from which it began. The calculation leaves out thermal and zero-point expansion."]}, "run_times": {"this_property": ["Drawing of randomly displaced supercells: 8 s on 4 vCPUs (AMD EPYC).", "r²SCAN+rVV10 single point, 146 runs: from 4 s (96 atoms, 4 k-points) to 13 s (160 atoms, 4 k-points) on 16 vCPUs (AMD EPYC), summing to 19 min.", "r²SCAN DFPT permittivity and Born charges with their ground state (32 atoms, 45 k-points, further k-points of its own for the field's response): 11 s on 16 vCPUs (AMD EPYC).", "phono3py and FourPhonon, phonon Boltzmann transport with three-phonon scattering and randomly sampled four-phonon processes, after a fit of force constants to given forces (32 atoms, 150 three-phonon q-points): 24 min on 32 vCPUs (Intel Xeon).", "Together these used 18 vCPU-hours."]}}